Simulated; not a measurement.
{"formula": "Sr3Sn2MoO9", "space_group": "C2/m", "property": "band gap", "method": {"name": "HSE06, without phonons or spin–orbit coupling", "program": "dft", "known_error": "In our one test on a magnet of a 4d or 5d metal HSE06's gap was about 2 eV wider than the measured one, and in 44 magnetic insulators of 3d metals it missed by 0.7 eV on average."}, "notes": ["Those differ slightly, which adds to the error of any difference between the runs, and can by itself fail a check.", "Whether the gap is direct is judged in the zone of the magnetic cell, which is twice as large as the crystal's primitive cell and folds its bands.", "Spin–orbit coupling, which is left out, may change this gap.", "An atomic sphere holds only a third to three quarters of a 4d or 5d ion's spin.", "The remaining notes are on the crystal's structure and ground state.", "The gap in r²SCAN+U may be too narrow, but a U on Mo or W can also open a gap in a crystal that is really a metal.", "r²SCAN+U can choose the wrong magnetic order, or give one to a crystal that really has none.", "With a U, an order of the d orbitals can distort a crystal far more than it really does."], "caution": "Some of these results are doubtful; see the notes after them.", "structure": {"cell": {"a": 9.942, "b": 5.701, "c": 7.032, "beta": 90.5}, "sites": [["Sr", "2a", 0, 0, 0], ["Sr", "4i", 0.3337, 0, 0.6717], ["Sn", "4i", 0.3367, 0, 0.1692], ["Mo", "2c", 0, 0, 0.5], ["O", "2b", 0, 0.5, 0], ["O", "4e", 0.25, 0.25, 0], ["O", "4i", 0.1865, 0, 0.361], ["O", "8j", 0.0637, 0.2464, 0.6798]], "relaxed_in": "r²SCAN+U (U = 2.7 eV on Mo)", "starting_structure": "a calculated one from the Alexandria database"}, "values": {"band_gap_eV": 1.83, "gap_type": "indirect, but nearly direct", "least_direct_gap_eV": 1.85, "band_gap_with_spin_orbit_eV": null, "sizes_of_the_largest_moments_within_atomic_spheres_μB": {"Mo": 1.06}}, "ground_state": {"method": "r²SCAN+U", "program": "dft", "energy_above_hull_meV_per_atom": 42, "band_gap_eV": 1.54, "band_gap_with_spin_orbit_eV": 1.54, "magnetic_order": "antiferromagnetic"}, "notes_on_the_results": {"notes": ["HSE06 can hold up moments and open a false gap in a compound of a 4d or 5d metal that is really a metal, as many ruthenates and molybdates are.", "HSE06 with spin–orbit coupling isn't set up here for magnets. The change that the coupling makes in r²SCAN+U would leave a gap of 1.83 eV, but what it does to this partly filled shell there needn't hold in HSE06.", "The remaining notes are on the crystal's structure and ground state.", "The crystal's relaxation began in space group P-3m1 with 15 atoms in the primitive cell, and didn't keep that symmetry."]}, "run_times": {"this_property": ["HSE06 single point with band energies (30 atoms, 30 k-points, bands at 5 k-points, spin-polarised): 1.8 min on 16 vCPUs (AMD EPYC).", "PBEsol+U single point, 2 runs (30 atoms, 9 k-points, spin-polarised): 15 to 16 s each on 4 vCPUs (AMD EPYC).", "PBEsol+U search for the lowest filling of the orbitals (30 atoms, 9 k-points, spin-polarised, light settings): 96 s on 4 vCPUs (AMD EPYC).", "HSE06 single point with band energies (30 atoms, 30 k-points, bands at 5 k-points, spin-polarised): 6.8 min on 32 vCPUs (AMD EPYC).", "Together these used 4.3 vCPU-hours."]}}